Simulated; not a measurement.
{"formula": "Sr2Ca2Bi2Cu3O10", "space_group": "I4/mmm", "property": "Bader charges", "method": {"name": "r²SCAN+U (U = 3 eV on Cu), with Bader's analysis of the density", "program": "our DFT code", "known_error": "In our tests on over 100 crystals, our DFT code's and VASP's mean charges of an element differed by 0.01 e in the median, and by about 0.3 e at most, in perchlorates, where our DFT code's match a calculation with all the electrons."}, "notes": ["A Bader charge is not an oxidation state: in a salt it's usually smaller, and in an alloy it also counts how the atoms share the space.", "Our own script averages the atoms' charges, and gives any maximum of the density on a bond between two like atoms of a non-metal or metalloid to those atoms.", "Electrons between the atoms, as in an electride, count as an atom's unless the density has a maximum there.", "The values leave out spin–orbit coupling.", "The remaining notes are on the crystal's structure and ground state.", "r²SCAN+U can choose the wrong magnetic order, or give one to a crystal that really has none."], "caution": "The crystal's structure or ground state is in some doubt; see the notes after the results.", "values": {"mean_charges_e": {"Sr": 1.61, "Ca": 1.57, "Bi": 1.64, "Cu": 1.06, "O": -1.28}, "mean_basin_volumes_Å3": {"Sr": 16.1, "Ca": 10.9, "Bi": 23.3, "Cu": 10.0, "O": 13.5}}, "structure": {"cell": {"a": 3.762, "c": 37.521}, "sites": [["Sr", "4e", 0, 0, 0.3684], ["Ca", "4e", 0, 0, 0.4574], ["Bi", "4e", 0, 0, 0.2072], ["Cu", "2a", 0, 0, 0], ["Cu", "4e", 0, 0, 0.0836], ["O", "4c", 0, 0.5, 0], ["O", "4e", 0, 0, 0.1535], ["O", "4e", 0, 0, 0.2944], ["O", "8g", 0, 0.5, 0.0845]], "relaxed_in": "r²SCAN+U (U = 3 eV on Cu)", "starting_structure": "a calculated one from the Materials Project"}, "ground_state": {"method": "r²SCAN+U", "program": "our DFT code", "energy_above_hull_meV_per_atom": 92, "magnetic_order": "antiferromagnetic"}, "notes_on_the_results": {"notes": ["The remaining notes are on the crystal's structure and ground state.", "The crystal comes out as a metal with its U, which suits insulators: a U favours moments, and an order of charges or orbitals that would open a gap can be missed."]}, "run_times": {"this_property": ["Our DFT code, r²SCAN+U single point with Bader charges (38 atoms, 168 k-points, spin-polarised): 22 min on 16 vCPUs (Intel Xeon)."]}}